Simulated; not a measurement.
{"formula": "Zr5Ta", "space_group": "Cm", "property": "orbital make-up of the electronic states", "method": {"name": "r²SCAN, with Löwdin's projections of the states", "program": "our DFT code", "known_error": "In our tests on 61 crystals, our DFT code and VASP agreed within 0.05 eV on a centre and 1 point on a share nine times in ten, but another choice of orbitals often changes a share by 10 to 60% of itself, and typically moves a centre by 0.1 eV, or by 0.3 for an early metal's d and 0.7 for a metal's p."}, "notes": ["Our DFT code projects the states on free atoms' orbitals, made orthogonal by Löwdin's method, and our own script averages over energy, so counts and shares are approximate.", "A shell's centre is the mean energy of the middle 80% of its filled states, over all its element's atoms, and its marks are the means around their 10% and 90% points. Its count includes its share of the bonds, so a formally empty shell has one too.", "Energies are from the Fermi level, and states are counted down to −17 eV. A shell may have gaps between its marks, so its centre is a mean and needn't be a level. Weight in a distant band can pull a mark far out, and the centre too.", "Densities of states are of both spins, and are converged to about 5%, except beside narrow peaks and in dips. Those at the Fermi level are averaged over about 0.1 eV, so beside a steep edge they take in its tail.", "The rest of the states lies in shells that aren't named, such as most elements' outer s, or in no orbital, as between the atoms. Most metals' empty p shells aren't projected on, so their neighbours' counts and shares take in part of that weight.", "These states are calculated without spin–orbit coupling, which would split Ta 5d."], "structure": {"cell": {"a": 11.028, "b": 3.571, "c": 7.053, "beta": 105.32}, "sites": [["Zr", "2a", 0, 0, 0], ["Zr", "2a", 0.0248, 0, 0.5822], ["Zr", "2a", 0.319, 0, 0.6869], ["Zr", "2a", 0.3476, 0, 0.2203], ["Zr", "2a", 0.6495, 0, 0.3333], ["Ta", "2a", 0.6902, 0, 0.9099]], "relaxed_in": "r²SCAN", "starting_structure": "a calculated one from the Alexandria database"}, "values": {"filled_shells": {"Zr 4d": {"electrons_per_atom": 3.1, "centre_eV": -1.37, "lower_mark_eV": -2.8, "upper_mark_eV": -0.3}, "Ta 5d": {"electrons_per_atom": 4.0, "centre_eV": -1.39, "lower_mark_eV": -2.7, "upper_mark_eV": -0.3}}, "states_at_the_fermi_level_per_eV_per_atom": 0.97, "mean_states_per_eV_per_atom_in_ranges_from_the_fermi_level": {"−1.5 to 0 eV": 1.34, "−0.3 to 0 eV": 1.22, "0 to 0.3 eV": 0.97, "0 to 1.5 eV": 1.11}, "shares_at_the_fermi_level_percent": {"Zr 4d": 70, "Ta 5d": 17, "the rest": 13}, "states_at_the_fermi_level_per_eV_per_atom_of_its_element": {"Zr 4d": 0.81, "Ta 5d": 0.97}}, "ground_state": {"method": "r²SCAN", "program": "our DFT code", "energy_above_hull_meV_per_atom": 109, "magnetic_order": "none"}, "notes_on_the_results": {"notes": ["Within 1.5 eV of the Fermi level the density of states, per eV and atom and averaged over about 0.1 eV, is highest (1.76) at −0.70 eV. It stays above half of that from −1.33 to +1.28 eV. Within 1.5 eV of the Fermi level it is lowest (0.63) at +1.45 eV."]}, "run_times": {"this_property": ["Our DFT code, r²SCAN single point with density of states (6 atoms, 605 k-points, 3,610-point k-mesh for the density of states): 56 s on 16 vCPUs (AMD EPYC)."]}}